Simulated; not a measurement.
{"material": "amorphous Ga₀.₆Ta₀.₄O₁.₉ on 4H-SiC", "family": "amorphous insulators on GaN and silicon carbide", "design": {"channel": "4H-SiC", "host": "Ga", "guest": "Ta", "share": 0.4, "nitrogen": 0}, "what": "one cell of amorphous Ga₀.₆Ta₀.₄O₁.₉", "formula": "Ga23Ta15O72", "method": "Quenched from the melt with the learned potential PET-MAD, which also gave the vibrations, and relaxed with its cell in r²SCAN (our DFT code). The gap with vibrations is from one snapshot, so its difference from the gap at rest is noisy. A gap is at Γ. It passes over one filled level for every 20 anions, and up to as many empty ones that are spread over fewer than ten atoms. The optical permittivity is from r²SCAN in VASP.", "check_against_measurements": {"summary": "Barriers for holes were compared with 18 photoemission values from three groups, mostly of simple oxides on GaN. A change of insulator within one group's values was 0.63 eV off, against 1.03 eV for predicting no change, but among the metal oxides alone it was hardly better than predicting no change. Barriers for electrons failed the same check (1.6 eV off, no better than no change), and oxynitrides, the interface's own dipole and the other properties are unchecked.", "properties": {"barrier for holes": {"bar": "missed, with an error in a change of 0.63 eV, where 0.5 was allowed and predicting no change gives 1.03", "least_change_taken_as_resolved": "0.65 eV"}}, "failed": {"barrier for electrons": "an error in a change of 1.63 eV, against a bar of 0.50 and 1.60 for predicting no change"}}, "known_limit": "Against 12 measured cases on GaN and SiC, ten of this method's conduction edges were within about 0.8 eV, as often high as low. MgO's was about 3 eV too low, and that of an oxide of Al and Ti 1.5 eV too high. So a change in the barrier for electrons between insulators was no better than predicting none.", "caveats": ["By our own rule, a cell is partly crystallised if its cations' strongest Bragg peak is over half a perfect crystal's. Glassy ones have 0.15 to 0.4 of it, and some lie between.", "The hybrid's gaps of these glasses can miss those of real films by about 2 eV either way. Silica's is 9.9 eV against a measured 8.9 (Afanas'ev and Stesmans, 2000), and MgO's barriers on GaN are 2.3 eV for holes and 0.1 for electrons, against a measured 1.2 and 2.8 (Supardan and colleagues, 2019)."], "quench_ps": 14.7, "partly_crystallised": false, "density_g_cm3": 5.696, "optical_permittivity_zz": 3.408, "gap_ev": {"r2scan": 3.571, "hse06": 4.716, "dielectric_dependent_pbe0": 5.905, "dielectric_dependent_pbe0_with_vibrations": 5.784}, "cations": {"Ga": {"anions_around": 4.391, "median_bond_angstrom": 1.874}, "Ta": {"anions_around": 5.733, "median_bond_angstrom": 1.96}}, "largest_force_left_ev_angstrom": 0.038, "structure_from_learned_potential": {"lattice_angstrom": [[11.666, 0.0, 0.0], [0.0, 11.666, 0.0], [0.0, 0.0, 11.666]], "sites_fractional": [["Ga", 0.594, 0.2181, 0.1633], ["O", 0.7322, 0.4726, 0.0311], ["O", 0.3781, 0.2203, 0.6169], ["Ga", 0.0734, 0.5764, 0.8229], ["O", 0.9884, 0.2061, 0.382], ["O", 0.9156, 0.5808, 0.8716], ["O", 0.3409, 0.1074, 0.9258], ["Ta", 0.2953, 0.7559, 0.4481], ["O", 0.4881, 0.6217, 0.1793], ["O", 0.0263, 0.2888, 0.5793], ["O", 0.3366, 0.6874, 0.0446], ["O", 0.1155, 0.7446, 0.4174], ["O", 0.1883, 0.8706, 0.5922], ["O", 0.7977, 0.2328, 0.6821], ["Ta", 0.6318, 0.0806, 0.4202], ["Ga", 0.4667, 0.1988, 0.9431], ["O", 0.1442, 0.3419, 0.2505], ["O", 0.8169, 0.3586, 0.4769], ["Ga", 0.4731, 0.8915, 0.8485], ["Ga", 0.3225, 0.6082, 0.1917], ["O", 0.084, 0.4196, 0.832], ["Ga", 0.7253, 0.1569, 0.8022], ["Ga", 0.2544, 0.7204, 0.9144], ["O", 0.7868, 0.0131, 0.7499], ["Ta", 0.8563, 0.5131, 0.4313], ["O", 0.9227, 0.32, 0.064], ["O", 0.0997, 0.705, 0.9548], ["O", 0.7168, 0.6165, 0.8124], ["O", 0.9297, 0.4215, 0.2841], ["Ta", 0.0491, 0.6371, 0.0945], ["Ta", 0.8215, 0.4076, 0.1611], ["O", 0.8872, 0.6687, 0.3608], ["O", 0.1488, 0.9963, 0.8051], ["O", 0.9301, 0.0597, 0.5759], ["Ga", 0.316, 0.5574, 0.6769], ["Ga", 0.8901, 0.1433, 0.013], ["O", 0.5606, 0.9403, 0.3881], ["Ta", 0.8847, 0.2254, 0.5498], ["O", 0.7051, 0.914, 0.1402], ["O", 0.0184, 0.6505, 0.6931], ["O", 0.6343, 0.7063, 0.3717], ["Ta", 0.0679, 0.3491, 0.3885], ["Ga", 0.239, 0.3583, 0.8285], ["O", 0.2097, 0.3374, 0.4622], ["O", 0.7328, 0.5091, 0.284], ["Ga", 0.9238, 0.0714, 0.3223], ["Ga", 0.4376, 0.4315, 0.0089], ["Ta", 0.506, 0.6947, 0.0224], ["Ta", 0.1743, 0.1033, 0.9248], ["O", 0.7913, 0.1216, 0.4111], ["Ga", 0.0291, 0.3328, 0.9491], ["O", 0.384, 0.3463, 0.8885], ["O", 0.947, 0.8205, 0.5345], ["Ta", 0.9723, 0.8016, 0.3525], ["Ga", 0.0903, 0.7346, 0.5837], ["Ga", 0.7874, 0.8956, 0.8677], ["O", 0.8924, 0.5841, 0.1068], ["Ga", 0.6343, 0.6215, 0.2399], ["O", 0.3397, 0.6533, 0.3408], ["O", 0.1397, 0.0232, 0.0475], ["O", 0.2367, 0.5968, 0.8168], ["O", 0.2387, 0.6551, 0.5753], ["O", 0.7551, 0.1836, 0.9499], ["O", 0.9843, 0.7882, 0.1776], ["O", 0.4759, 0.8632, 0.0224], ["O", 0.8485, 0.8097, 0.7426], ["O", 0.1908, 0.1058, 0.545], ["O", 0.4396, 0.7849, 0.52], ["O", 0.5618, 0.1726, 0.8086], ["O", 0.5865, 0.12, 0.5642], ["O", 0.1624, 0.6357, 0.2015], ["O", 0.5642, 0.1727, 0.3111], ["Ta", 0.8486, 0.9303, 0.617], ["O", 0.8547, 0.9096, 0.3008], ["O", 0.8293, 0.7783, 0.9888], ["Ta", 0.2232, 0.2516, 0.6059], ["O", 0.8197, 0.5798, 0.5732], ["O", 0.5103, 0.5521, 0.9483], ["O", 0.6322, 0.9397, 0.8885], ["O", 0.5439, 0.1044, 0.066], ["O", 0.7342, 0.281, 0.1906], ["O", 0.5134, 0.3074, 0.0616], ["O", 0.7219, 0.925, 0.5214], ["O", 0.0891, 0.4864, 0.0498], ["O", 0.0138, 0.4919, 0.462], ["O", 0.9035, 0.0666, 0.1611], ["O", 0.4681, 0.5619, 0.6721], ["O", 0.6627, 0.6827, 0.0854], ["Ga", 0.169, 0.9813, 0.4618], ["Ga", 0.2604, 0.9347, 0.7215], ["O", 0.042, 0.9676, 0.3711], ["O", 0.5246, 0.7397, 0.8547], ["O", 0.1889, 0.2207, 0.7649], ["O", 0.3298, 0.4617, 0.1247], ["Ga", 0.5753, 0.6472, 0.7359], ["O", 0.4202, 0.9814, 0.7195], ["Ga", 0.4801, 0.1264, 0.6813], ["Ga", 0.5957, 0.9642, 0.0423], ["Ta", 0.7854, 0.6123, 0.9696], ["Ga", 0.1951, 0.3833, 0.1146], ["O", 0.1838, 0.286, 0.9924], ["O", 0.3181, 0.8324, 0.8313], ["O", 0.8767, 0.9787, 0.9753], ["O", 0.2815, 0.9029, 0.3852], ["Ga", 0.8522, 0.6485, 0.7137], ["O", 0.0097, 0.1773, 0.9149], ["O", 0.2558, 0.4133, 0.6764], ["Ta", 0.861, 0.9016, 0.1217], ["Ta", 0.595, 0.8058, 0.4854], ["O", 0.6404, 0.7441, 0.6267]]}, "structure_after_r2scan": {"lattice_angstrom": [[11.803, 0.142, -0.12], [0.142, 11.974, 0.095], [-0.12, 0.095, 11.287]], "sites_fractional": [["Ga", 0.6086, 0.2189, 0.1583], ["O", 0.7266, 0.4824, 0.0348], ["O", 0.3802, 0.2188, 0.6133], ["Ga", 0.0723, 0.5624, 0.8331], ["O", 0.9872, 0.2048, 0.3723], ["O", 0.9157, 0.5894, 0.8725], ["O", 0.3435, 0.117, 0.9359], ["Ta", 0.2966, 0.7601, 0.4505], ["O", 0.4875, 0.6077, 0.1832], ["O", 0.0313, 0.2755, 0.5767], ["O", 0.3341, 0.6911, 0.0508], ["O", 0.1175, 0.7467, 0.4209], ["O", 0.1853, 0.8732, 0.5963], ["O", 0.8001, 0.2257, 0.6797], ["Ta", 0.6386, 0.0732, 0.4218], ["Ga", 0.4677, 0.205, 0.9437], ["O", 0.1328, 0.3519, 0.2359], ["O", 0.8261, 0.3579, 0.4796], ["Ga", 0.4712, 0.884, 0.8474], ["Ga", 0.3209, 0.6029, 0.1933], ["O", 0.0722, 0.4112, 0.8086], ["Ga", 0.7208, 0.1552, 0.7983], ["Ga", 0.2483, 0.72, 0.9132], ["O", 0.7767, 0.0109, 0.7479], ["Ta", 0.8613, 0.511, 0.4353], ["O", 0.9285, 0.3484, 0.0489], ["O", 0.1011, 0.7326, 0.9635], ["O", 0.7183, 0.6193, 0.8134], ["O", 0.9304, 0.4244, 0.2837], ["Ta", 0.0494, 0.6501, 0.0937], ["Ta", 0.8245, 0.4083, 0.1548], ["O", 0.8955, 0.6646, 0.3662], ["O", 0.1575, 0.9961, 0.8226], ["O", 0.9346, 0.0545, 0.5834], ["Ga", 0.3166, 0.5519, 0.6832], ["Ga", 0.8934, 0.1223, 0.0026], ["O", 0.5601, 0.9433, 0.3822], ["Ta", 0.8889, 0.2203, 0.5467], ["O", 0.6984, 0.9151, 0.1441], ["O", 0.0249, 0.6535, 0.6996], ["O", 0.6328, 0.708, 0.3692], ["Ta", 0.0634, 0.3457, 0.3802], ["Ga", 0.2346, 0.355, 0.8259], ["O", 0.2082, 0.3297, 0.4529], ["O", 0.7388, 0.5087, 0.2885], ["Ga", 0.9263, 0.0698, 0.3227], ["Ga", 0.4362, 0.4321, 0.0102], ["Ta", 0.4997, 0.692, 0.0249], ["Ta", 0.1814, 0.1097, 0.9342], ["O", 0.7967, 0.1191, 0.4144], ["Ga", 0.0186, 0.3222, 0.9245], ["O", 0.3807, 0.3461, 0.89], ["O", 0.9476, 0.8204, 0.5397], ["Ta", 0.9698, 0.7984, 0.3624], ["Ga", 0.0989, 0.7361, 0.5932], ["Ga", 0.7748, 0.8923, 0.8673], ["O", 0.8985, 0.5868, 0.1047], ["Ga", 0.633, 0.6136, 0.2442], ["O", 0.3382, 0.6608, 0.3403], ["O", 0.1469, 0.0478, 0.0698], ["O", 0.2326, 0.5901, 0.8256], ["O", 0.246, 0.6619, 0.5841], ["O", 0.7625, 0.1845, 0.9481], ["O", 0.9807, 0.7894, 0.1805], ["O", 0.4711, 0.8606, 0.0248], ["O", 0.8463, 0.8104, 0.7456], ["O", 0.2001, 0.1007, 0.5453], ["O", 0.4419, 0.7911, 0.5181], ["O", 0.5609, 0.1738, 0.8076], ["O", 0.587, 0.1108, 0.5667], ["O", 0.1585, 0.6221, 0.2062], ["O", 0.5776, 0.1702, 0.3089], ["Ta", 0.85, 0.9314, 0.6194], ["O", 0.8523, 0.9057, 0.3066], ["O", 0.8182, 0.7793, 0.9957], ["Ta", 0.226, 0.2464, 0.6], ["O", 0.8245, 0.5783, 0.5789], ["O", 0.4971, 0.5548, 0.9464], ["O", 0.6236, 0.9381, 0.8886], ["O", 0.5517, 0.1082, 0.0633], ["O", 0.7457, 0.2816, 0.1866], ["O", 0.522, 0.3118, 0.0606], ["O", 0.7249, 0.9235, 0.5166], ["O", 0.1001, 0.515, 0.0153], ["O", 0.0173, 0.4818, 0.4666], ["O", 0.8987, 0.0585, 0.1593], ["O", 0.4668, 0.5647, 0.6741], ["O", 0.6561, 0.6813, 0.0884], ["Ga", 0.1676, 0.9811, 0.4607], ["Ga", 0.2589, 0.9372, 0.7261], ["O", 0.0395, 0.9652, 0.3716], ["O", 0.5291, 0.7381, 0.8565], ["O", 0.192, 0.2185, 0.7639], ["O", 0.3241, 0.4619, 0.1221], ["Ga", 0.5759, 0.6462, 0.7348], ["O", 0.4156, 0.9827, 0.7234], ["Ga", 0.478, 0.1206, 0.6814], ["Ga", 0.5833, 0.9633, 0.0467], ["Ta", 0.7838, 0.618, 0.9748], ["Ga", 0.1837, 0.4018, 0.0989], ["O", 0.1748, 0.2956, 0.9831], ["O", 0.3194, 0.8226, 0.8247], ["O", 0.8739, 0.9692, 0.9712], ["O", 0.2762, 0.9018, 0.3818], ["Ga", 0.8601, 0.6522, 0.7179], ["O", 0.0087, 0.1707, 0.9112], ["O", 0.2589, 0.4114, 0.6724], ["Ta", 0.852, 0.898, 0.1264], ["Ta", 0.5946, 0.8088, 0.481], ["O", 0.639, 0.7474, 0.6286]]}, "run_times": ["r²SCAN and HSE06 on the channel's crystal in our DFT code (8 atoms): 8 s on 16 vCPUs (Intel Xeon).", "melt, quench and vibrations of the glass with PET-MAD, 6 runs (110 atoms): 1,133 to 1,298 s each on 4 vCPUs (Intel Xeon).", "r²SCAN relaxation of the glass in our DFT code, 6 runs (110 atoms): 248 to 396 s each on 16 vCPUs (AMD EPYC, Intel Xeon).", "levels of the glass in our DFT code, once with HSE06 and twice with dielectric-dependent PBE0, 6 runs (110 atoms): 344 to 570 s each on 16 vCPUs (AMD EPYC).", "melt and quench of the insulator on the channel with PET-MAD, 10 runs (284 atoms): 977 to 1,609 s each on 16 vCPUs (AMD EPYC, Intel Xeon).", "r²SCAN relaxation of the stack in our DFT code, 10 runs (380 atoms): 268 to 787 s each on 16 vCPUs (Intel Xeon)."]}